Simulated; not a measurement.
{"formula": "PbY2I2", "space_group": "P-3m1", "property": "relaxed structure and formation energy", "method": {"name": "r²SCAN+rVV10", "program": "dft", "known_error": "On layered crystals in our tests, it missed measured formation enthalpies by 0.08 eV per atom and volumes by 1.9% on average. Its competing phases and elements may have used any of our builds. Put on one zero, their energies agreed within 0.13 meV per atom in nine of ten, but about one magnetic run in fifty ended in another state."}, "notes": ["A learned potential took the relaxation's first steps, and DFT finished it. No distortion of lower symmetry was looked for, except any that an order of spins or orbitals brings, so the crystal may be unstable against one.", "The hull is built from a list of measured and predicted phases of these elements, in the same method. Most of those were relaxed by a learned potential and then loosely by DFT, which in a few left the potential's cell as it was.", "In our tests the cohesive energies of 22 transition metals missed by 0.4 eV per atom on average, and a compound carries its elements' errors in proportion.", "Without spin–orbit coupling, which lowers free atoms of Tl, Pb, Bi and Po, the cohesive energy is too high.", "The formation energy is relative to fcc Pb, hcp Y (ferromagnetic in r²SCAN+rVV10, unlike the real metal; the moments lower that metal by about 40 meV per Y atom) and solid I₂.", "Without spin–orbit coupling, the gap in r²SCAN+rVV10 of a compound of Pb, Bi or Po can be far wider than the real one, as it is in PbTe and Bi₂Te₃.", "With spin–orbit coupling a gap in r²SCAN+rVV10 is usually too narrow, so it needn't be nearer the real one than the gap without."], "caution": "Some of these results are doubtful; see the notes after them.", "structure": {"cell": {"a": 4.39, "c": 10.664}, "sites": [["Pb", "1a", 0, 0, 0], ["Y", "2d", "1/3", "2/3", 0.1589], ["I", "2d", "1/3", "2/3", 0.6613]], "relaxed_in": "r²SCAN+rVV10", "before_relaxation": {"source": "a calculated one from the Alexandria database", "space_group": "P-3m1", "cell": {"a": 4.422, "c": 11.324}, "sites": [["Pb", "1a", 0, 0, 0], ["Y", "2d", "1/3", "2/3", 0.1519], ["I", "2d", "1/3", "2/3", 0.6789]]}}, "values": {"formation_energy_eV_per_atom": -1.256, "energy_above_hull_meV_per_atom": 0, "cohesive_energy_eV_per_atom": 4.2, "band_gap_eV": 0.17, "gap_is_direct": false, "least_direct_gap_eV": 0.72, "density_g_per_cm3": 5.96, "volume_Å3_per_atom": 35.59, "magnetic_order": "none", "formation_energy_with_spin_orbit_eV_per_atom": -1.264, "band_gap_with_spin_orbit_eV": 0.0, "states_at_fermi_level_with_spin_orbit_per_eV_per_atom": 0.08, "dimensions_of_bonding": 2, "is_polar": false, "nearest_neighbours_Å": {"Pb–Y": 3.05, "Y–I": 3.18}, "neighbours": {"Pb": "6 Y at 3.05 Å [octahedron]", "Y": "3 Pb at 3.05 Å and 3 I at 3.18 Å", "I": "3 Y at 3.18 Å"}, "lowest_mixture_of_other_formulas": [{"formula": "YI3", "space_group": "R-3", "share_of_atoms": 0.533, "formation_energy_eV_per_atom": -1.624, "structure_is_from": "the Materials Project"}, {"formula": "Y4Pb3", "space_group": "I-43d", "share_of_atoms": 0.467, "formation_energy_eV_per_atom": -0.776, "structure_is_by_analogy": true}], "energy_above_that_mixture_meV_per_atom": -28}, "notes_on_the_results": {"notes": ["The values with spin–orbit coupling rest on a further run, with no atom moved. All the others leave it out. The states at the Fermi level that it has with the coupling are averaged over about 0.1 eV. The states at the Fermi level with the coupling are only rough, and may be far too few, since their tetrahedra aren't corrected for the bands' curvature.", "With a gap as narrow as this crystal's, r²SCAN+rVV10 can put the wrong valley lowest, as it does in Ge.", "Through its 3 I, Y shares corners with 6 Y (Y–I–Y 87°). That count leaves out Pb.", "The strongest bonds, judged by their lengths, form layers, and the shortest contact between those is I–I at 4.27 Å.", "Another structure of this formula, one built by analogy with a form of Y₂GeI₂, in space group R-3m, lies 1 meV per atom below the crystal, which counts as a tie, and has nearly the same volume.", "No moments survive from a start with parallel spins.", "The band gap is indirect, from Γ to M. The least direct gap lies at M.", "With spin–orbit coupling it has no gap, as the valence and conduction bands overlap by at least 0.14 eV."]}, "run_times": {"relaxation_and_ground_state": ["The learned potential PET-MAD, first guess at the structure, which DFT may not use (5 atoms): 16 s on 4 vCPUs (AMD EPYC).", "r²SCAN+rVV10 single point, 5 runs (5 atoms): from 8 s (72 k-points, light settings) to 15 s (288 k-points) on 4 vCPUs (Intel Xeon), summing to 57 s.", "r²SCAN+rVV10 relaxation, 2 runs (5 atoms): 25 s (144 k-points, 7 steps) and 25 s (243 k-points, 5 steps) on 4 vCPUs (Intel Xeon).", "r²SCAN+rVV10 single point with band energies, 2 runs (5 atoms, 144 k-points): 11 s (bands at 8 k-points) and 17 s (bands at 70 k-points) on 4 vCPUs (Intel Xeon).", "r²SCAN+rVV10+SOC single point with band energies (5 atoms, 72 k-points, bands at 9 k-points): 20 s on 4 vCPUs (Intel Xeon).", "r²SCAN+rVV10+SOC single point with density of states (5 atoms, 144 k-points, 1,152-point k-mesh for the density of states): 14 s on 16 vCPUs (Intel Xeon).", "Together these used 15 vCPU-minutes."]}}